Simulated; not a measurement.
{"property": "capture of carriers at a defect's level", "host": "zinc-blende GaAs", "formula": "GaAs", "space_group": "F-43m", "defect": "Se on a site of As next to a vacancy of Ga", "symbol": "Se_As–v_Ga", "level": "(-1/-2)", "series": ["Capture at the levels of Se_As–v_Ga in zinc-blende GaAs", "Capture at the (-1/-2) level of Se_As in zinc-blende GaAs, alone and with a neighbouring defect", "Capture at the (-1/-2) level of v_Ga in zinc-blende GaAs, alone and with a neighbouring defect"], "method": "Every value is calculated by DFT, and not measured, in our plane-wave PAW DFT code. Each is under its method's name: the screened hybrid HSE06; DD-r²SCAN, which is r²SCAN with a share of 1/ε∞ = 0.086 of unscreened exact exchange; the middle-range hybrid HISS; or plain r²SCAN, whose gap is too narrow. The cell has 216 sites, on r²SCAN's lattice, with one mean-value k-point and smooth cutoffs centred on 300 eV (HSE06 and HISS) and 450 eV (DD-r²SCAN and r²SCAN). The defect's runs and the band edges take large frozen cores for As. Each charge's start came from a search of many sites, shapes and spins in r²SCAN and HSE06, on an earlier build. HSE06 relaxed those starts. To find two states that a downhill path joins, one charge's structure is then given the other charge and relaxed. Each method relaxed both states at those spins, and followed each along the line through the minima, with closed shells kept unpolarised. Lower electronic states were searched for at both minima's structures, and not at the other points. The points take a looser SCF tolerance than the default, which moved a test's energy by under 0.2 meV. Where the carrier leaves its orbital on the defect, the difference of the two curves is extended as a straight line. Levels have Kumagai and Oba's correction (Phys. Rev. B 89, 195205), and count from that method's own band edges. The ions beyond the cell are added, as a second vibration that a point charge displaces, to the relaxation energies, Huang–Rhys factors, light, barriers and cross-sections. Cross-sections follow Alkauskas, Yan and Van de Walle (Phys. Rev. B 90, 075202), on each method's anharmonic curves. All take HSE06's electron–phonon coupling with the bands within 26 meV of the edge, uncorrected for the cell's charge, and a point charge's Sommerfeld factor at HSE06's harmonic mean mass. That analysis is by our own code. There is no spin–orbit coupling, dispersion term, vibrational entropy or narrowing of the gap by vibrations.", "lab_check": {"result": "This kind missed most of the marks that were set before it was compared with measurements. Only its levels passed. The figures are HSE06's, mostly for Si, Ge and GaN, and no gate oxide or silicon nitride was checked.", "levels": "Passed in HSE06 and DD-r²SCAN, and missed in the other two. 55 of 57 were found, and missed by 0.13 eV on average (10% of the gap), and by up to 0.67. DD-r²SCAN's missed by 0.13, HISS's by 0.18 and r²SCAN's by 0.28. Differences within a host missed by 0.14 eV, which is 90% of their mean size, though those over 0.2 eV had the right sign in 93% of pairs. The only three in oxides (Ga₂O₃ and ZnO) were all about 0.4 eV too shallow (34 to 71% of their depth). HSE06's gaps of GaN and AlN are 8% too narrow, and the other hybrids' 5 to 16% too wide. Oxides' gaps may be further off.", "relaxation_energies": "Missed. 20 were too large by 0.17 eV on average (53% of the measured mean), as an offset and not a factor, and the other hybrids' were larger still. In GaN about 0.07 eV of that comes from how the measured ones are defined. Changes within a host were good to 28%, and those over 0.1 eV had the right sign in 96% of pairs. Ten phonon energies were 37% too low, largely as they leave out the ions beyond the cell.", "light": "Missed. All 16 energies were too low, by 0.45 eV on average (17%; DD-r²SCAN's missed by 12% and HISS's by 11%) and by up to 1.3 in ZnO, though changes over 0.2 eV within a host all had the right sign. Ten widths in GaN were within 11% on average, but their order was unreliable.", "cross_sections": "Missed badly. 30 of 44 got a value. The 16 that release under three times their relaxation energy were off by a median factor of 10, and by up to 10⁵. The other 14 were off by a median factor of about 6,000, and by up to 10¹⁰ or more, nearly all too low, as were all 7 at attractive centres.", "barriers": "Missed. The cross-sections' own had a value for only 11, which missed by 0.02 eV on average, or as much as their size. Of the 16 classical barriers on the curves, 8 were under 0.1 eV, and the rest were 0.12 to 2.3 eV. So a high barrier or a small cross-section here doesn't show that the real capture is slow."}, "known_error": "A random sample, of 69 levels of 25 defects, was repeated in HSE06 in a cell about twice as large, at one k-point. In gaps over 2 eV the levels moved by 0.3% of the gap on average, the relaxation energies by 1.5% of their mean and the barriers by 5% of theirs. In narrower gaps those were 1.3%, 7% and 27%, the last mostly in a few cases. Cross-sections typically moved under twofold, but at worst by over 10⁵ (in Ge). By the later, fuller set of those repeats, about one in nine distances between the minima, and one in seven Huang–Rhys factors, moved by 10% or more. Searching 26 crossings in all coordinates changed their barriers by about 20% of their mean, and lowered 5 by over 0.1 eV. In a small cell, VASP's HSE06 repeated 172 sums of the two relaxation energies to 0.3% of their mean in the wider gaps, and to 0.5% in the narrower. In one more it ended in another electronic state, and was 55% higher. A barrier that rests on an extended curve is rough. Searching 61 defects again, with three times the random moves, found a lower state at 7 of their 183 stable charges (4%).", "definitions": "Q is the mass-weighted distance along the straight line from the higher charge's minimum (x = 0) to the lower's (x = 1). A charge's relaxation energy is its energy at the other's structure above its own minimum. Its phonon energy is from the cell's curvature along Q about that minimum, and its Huang–Rhys factor counts the phonons in its relaxation. A barrier on the curves is the least classical energy at which the two states meet, with the carrier at its band's edge. Tunnelling or a crossing off the line can make a real activation energy far lower, and a repulsive centre's field adds to it. Marcus's is (released − λ)²/4λ, for the mean relaxation energy λ, where the two are within twofold. A capture is inverted if it releases more than the final charge's relaxation energy. Light's energies are vertical ones, between the level and that band's edge. They're given where they lie in the gap and both charges keep the carrier on the defect, and don't show that it glows. A width is at half height, for a Gaussian. It takes one vibration along the line for all those in the cell, and so is narrower than they would give wherever soft and stiff ones both take part. A cross-section is for direct capture by many phonons alone, into one final structure, and is the coefficient over √(3kT/m), with the density-of-states mass. It leaves out capture through excited or hydrogen-like states, other vibrations, Auger capture and light, so a real one can be far larger. The carrier is taken to be in its band, though many oxides trap holes by themselves. A host's atom between the sites, with an empty site beside it, has sometimes just swung aside by about 1 Å, with its bonds whole. A small v is a vacancy.", "notes_with_values_in_HSE06_unless_they_name_another_method": ["Some of these results are doubtful; see the notes after them."], "band_gap_eV": {"HSE06": 1.35, "DD-r²SCAN": 1.35, "HISS": 1.72, "r²SCAN": 0.96}, "level_above_valence_band_eV": {"HSE06": 0.49, "DD-r²SCAN": 0.52, "HISS": 0.7, "r²SCAN": 0.36}, "distance_between_the_minima_u½Å": {"HSE06": 3.27, "DD-r²SCAN": 3.14, "HISS": 3.93, "r²SCAN": 2.11}, "longest_move_of_an_atom_Å": {"HSE06": 0.22, "DD-r²SCAN": 0.22, "HISS": 0.32, "r²SCAN": 0.08}, "part_of_each_relaxation_energy_from_ions_beyond_the_cell_eV": 0.01, "states": [{"charge": -1, "net_spin_μB": 1, "structure_in_HSE06": "One Se lies on a 4-fold site of As, with 3 Ga at 2.47 to 2.48 Å. A 4-fold site of Ga is empty, 2.40 Å from the Se.", "relaxation_is_a_rough_one_from_an_extended_curve_in": "DD-r²SCAN", "relaxation_energy_eV": {"HSE06": 0.14, "DD-r²SCAN": 0.13, "HISS": 0.23, "r²SCAN": 0.09}, "phonon_energy_meV": {"HSE06": 11, "DD-r²SCAN": 11, "HISS": 12, "r²SCAN": 12}, "Huang_Rhys_factor": {"HSE06": 11.0, "DD-r²SCAN": 11.0, "HISS": 18.0, "r²SCAN": 6.3}}, {"charge": -2, "net_spin_μB": 0, "structure_in_HSE06": "One Se lies on a 4-fold site of As, with 3 Ga at 2.47 Å. A 4-fold site of Ga is empty, 2.40 Å from the Se.", "relaxation_energy_eV": {"HSE06": 0.24, "DD-r²SCAN": 0.24, "HISS": 0.37, "r²SCAN": 0.11}, "phonon_energy_meV": {"HSE06": 13, "DD-r²SCAN": 14, "HISS": 14, "r²SCAN": 14}, "Huang_Rhys_factor": {"HSE06": 18.0, "DD-r²SCAN": 17.0, "HISS": 26.0, "r²SCAN": 7.7}}], "electron_capture": {"reaction": "Se_As–v_Ga(-1) + e⁻ → Se_As–v_Ga(-2)", "centre": "repulsive", "energy_released_eV": {"HSE06": 0.86, "DD-r²SCAN": 0.83, "HISS": 1.02, "r²SCAN": 0.6}, "barrier_rests_on_an_extended_curve_in": "HSE06, DD-r²SCAN and HISS", "barrier_on_the_curves_eV": {"HSE06": 0.26, "DD-r²SCAN": 0.24, "HISS": 0.27, "r²SCAN": 0.36}, "Marcus's_barrier_eV": {"HSE06": 0.58, "DD-r²SCAN": 0.55, "HISS": 0.42, "r²SCAN": 0.62}, "emitted_light_eV": {"HSE06": 0.61, "DD-r²SCAN": 0.59, "HISS": 0.65, "r²SCAN": 0.48}, "its_width_at_0_K_eV": {"HSE06": 0.15, "DD-r²SCAN": 0.15, "HISS": 0.18, "r²SCAN": 0.11}, "absorbed_light_that_frees_the_carrier_eV": {"HSE06": 0.99, "HISS": 1.25, "r²SCAN": 0.68}, "doubts_on_the_cross_section": "In HSE06 the capture releases over three times its relaxation energy, where one vibration gives far too little, and other routes usually take over. The coupling is that of one of several orbitals of nearly the same energy, so the carrier's own may differ.", "direct_multiphonon_cross_section_at_300_K_cm²": {"HSE06": 7.6e-21, "DD-r²SCAN": 1.5e-20, "HISS": 7e-21, "r²SCAN": 5.7e-22}, "its_range_among_the_hybrids_in_decades": 0.3, "in_HSE06": {"coupling_eV_per_u½Å": 0.0018, "coupling_taken_at": "Se_As–v_Ga(-2)", "Sommerfeld_factor_at_300_K": 0.24, "coefficient_at_300_K_cm³_per_s": 3.6e-13, "cross_section_cm²": {"150 K": 1.2e-23, "450 K": 1.2e-19}, "its_activation_energy_near_300_K_eV": 0.2}}, "hole_capture": {"reaction": "Se_As–v_Ga(-2) + h⁺ → Se_As–v_Ga(-1)", "centre": "attractive", "energy_released_eV": {"HSE06": 0.49, "DD-r²SCAN": 0.52, "HISS": 0.7, "r²SCAN": 0.36}, "barrier_rests_on_an_extended_curve_in": "HSE06, DD-r²SCAN, HISS and r²SCAN", "barrier_on_the_curves_eV": {"HSE06": "0.3 to 0.5, by where the extension begins", "DD-r²SCAN": "0.2 to 0.4, by where the extension begins", "HISS": "0.2 to 0.8, by where the extension begins", "r²SCAN": 0.3}, "Marcus's_barrier_eV": {"HSE06": 0.12, "DD-r²SCAN": 0.15, "HISS": 0.13, "r²SCAN": 0.17}, "emitted_light_eV": {"HSE06": 0.36, "HISS": 0.46, "r²SCAN": 0.27}, "its_width_at_0_K_eV": {"HSE06": 0.08, "r²SCAN": 0.08}, "absorbed_light_that_frees_the_carrier_eV": {"HSE06": 0.74, "DD-r²SCAN": 0.76, "HISS": 1.07, "r²SCAN": 0.47}, "doubts_on_the_cross_section": "An attractive centre often captures much faster through its hydrogen-like states.", "direct_multiphonon_cross_section_at_300_K_cm²": {"r²SCAN": 5e-16}, "in_HSE06": {"coupling_eV_per_u½Å": 0.027, "coupling_taken_at": "Se_As–v_Ga(-1)", "Sommerfeld_factor_at_300_K": 8.7}}, "agreement_between_methods": {"the_level_lies": {"in the gap's lower half": "HSE06, DD-r²SCAN, HISS and r²SCAN"}, "the_electron's_capture_is": {"inverted": "HSE06, DD-r²SCAN, HISS and r²SCAN"}, "the_hole's_capture_is": {"inverted": "HSE06, DD-r²SCAN, HISS and r²SCAN"}, "range_of_λ_among_the_hybrids_as_percent_of_its_mean": 52}, "atoms_in_HSE06": {"orbital_that_takes_the_carrier": "By Löwdin's projections at x = 0.5 and one k-point, which can make like atoms differ, it has 34% on As3 (mostly p) and 11% on As2 (mostly p), and 18% on the half of the atoms that is furthest from the defect.", "bonds_and_near_distances_that_change_most_Å_from_-1_to_-2": ["As3–Se1 3.919 → 3.733", "As3–As1 3.666 → 3.507", "As3–As2 3.647 → 3.534", "As3–Ga5 2.457 → 2.419", "Ga4–As2 2.453 → 2.419", "As4–Ga5 2.462 → 2.494", "As5–Ga5 2.449 → 2.480", "As6–Ga6 2.450 → 2.480", "Ga7–As7 2.451 → 2.481"], "shortest_distances_between_a_vacancy's_neighbours_Å": ["As–As 3.53 → 3.51 (4.01 in the perfect crystal)", "As–As 3.67 → 3.51 (4.01 in the perfect crystal)", "As–As 3.65 → 3.53 (4.01 in the perfect crystal)", "As–Se 3.72 → 3.72 (4.01 in the perfect crystal)", "As–Se 3.74 → 3.73 (4.01 in the perfect crystal)", "As–Se 3.92 → 3.73 (4.01 in the perfect crystal)"], "columns": "atom | place at x = 0, in Å from the defect's middle | move to x = 1, in Å | moments at x = 0 and 1, in μB | Bader charges likewise", "nearest_atoms": ["Se1 | 0.70 0.69 0.69 | -0.01 0.01 0.01 | 0.01 0.00 | -0.79 -0.78", "As1 | -1.92 0.53 -1.96 | -0.02 0.01 0.02 | 0.03 0.00 | -0.65 -0.62", "As2 | -1.91 -1.99 0.53 | -0.04 0.05 0.03 | 0.08 0.00 | -0.64 -0.63", "As3 | 0.65 -2.09 -2.07 | -0.10 0.16 0.12 | 0.46 0.00 | -0.57 -0.63", "Ga1 | 2.14 2.17 -0.67 | 0.00 -0.02 -0.01 | 0.00 0.00 | 0.88 0.87", "Ga2 | 2.14 -0.67 2.17 | 0.00 -0.01 -0.02 | 0.00 0.00 | 0.88 0.87", "Ga3 | -0.68 2.15 2.15 | -0.01 -0.01 0.00 | 0.00 0.00 | 0.87 0.87", "Ga4 | -3.43 -0.77 2.02 | -0.04 -0.02 0.03 | 0.02 0.00 | 0.78 0.77", "Ga5 | 2.07 -0.68 -3.49 | -0.02 -0.12 0.02 | 0.03 0.00 | 0.79 0.77", "Ga6 | 2.08 -3.51 -0.68 | -0.04 0.05 -0.12 | 0.03 0.00 | 0.79 0.77", "As4 | 3.53 0.72 -2.09 | -0.01 -0.03 -0.02 | 0.00 0.00 | -0.82 -0.82", "Ga7 | -0.73 -3.51 -3.51 | 0.12 0.06 0.06 | 0.02 0.00 | 0.79 0.78", "As5 | 0.69 0.75 -4.93 | 0.03 -0.03 0.02 | 0.00 0.00 | -0.82 -0.82", "As6 | 0.70 -4.94 0.75 | 0.01 0.04 -0.03 | 0.00 0.00 | -0.82 -0.82", "As7 | -2.14 -4.94 -2.10 | 0.03 0.04 -0.01 | 0.00 0.00 | -0.82 -0.82"]}, "curves_in_HSE06": {"columns": "x | Q in u½Å | the cell's energy in eV above its own minimum, of Se_As–v_Ga(-1) | of Se_As–v_Ga(-2). Brackets mark a point that the curve leaves out, as one charge's electrons are changing their state there or before it, and a dash one that wasn't obtained.", "points": ["-3.64 | -11.91 | 2.589 | –", "-2.68 | -8.77 | 1.395 | (2.720)", "-1.81 | -5.91 | 0.616 | (1.708)", "-0.99 | -3.24 | 0.174 | 0.894", "0.00 | 0.00 | 0.000 | 0.230", "0.25 | 0.82 | 0.009 | 0.129", "0.50 | 1.63 | 0.035 | 0.058", "0.75 | 2.45 | 0.073 | 0.014", "1.00 | 3.27 | 0.121 | 0.000", "1.78 | 5.82 | (0.342) | 0.139", "2.62 | 8.56 | (0.823) | 0.598", "3.48 | 11.38 | – | 1.391", "4.42 | 14.45 | – | 2.570"]}, "host_crystal": {"primitive_cell_Å": ["2.8340 -2.8341 0.0000", "-2.8340 0.0000 -2.8340", "2.8340 2.8341 0.0000"], "supercell_matrix": [[3, 6, 3], [3, 0, 3], [3, 0, -3]], "nearest_image_Å": 17, "means_over_directions_in_r²SCAN": {"optical_permittivity": 11.67, "static_permittivity": 13.6, "mean_longitudinal_optical_phonon_meV": 36}, "masses_of_one_band_and_valley_in_HSE06": {"electron": {"density_of_states": 0.061, "harmonic_mean": 0.061}, "hole": {"density_of_states": 0.58, "harmonic_mean": 0.13}}}, "notes_on_the_results": {"notes_with_values_in_HSE06_unless_they_name_another_method": ["In HISS the range of the hole's barrier includes an extension from a point at which two orbitals seem to mix, which tends to be too high.", "In HISS the carrier changes its orbital on the defect between the minima. The curves keep to one orbital, so barriers beyond that change are less sure.", "In this host bonds that should be equal can come out slightly unequal. "]}, "run_times": ["HSE06 relaxation and search for lower electronic states in our DFT code, 3 runs (215 atoms): 28 to 67 s each on one H100.", "HSE06 in our DFT code: both charges' relaxations, the points of both curves, and the searches for lower electronic states (215 atoms): 280 s on one H100.", "HSE06 relaxation of the perfect supercell, and band edges in the primitive cell, in our DFT code (216 atoms): 13 s on one H200.", "HSE06 electron–phonon couplings with the band edges in our DFT code (215 atoms): 178 s on one H100.", "DD-r²SCAN in our DFT code: both charges' relaxations, the points of both curves, and the searches for lower electronic states (215 atoms): 420 s on one H100.", "DD-r²SCAN relaxation of the perfect supercell, and band edges in the primitive cell, in our DFT code (216 atoms): 23 s on one H100.", "HISS in our DFT code: both charges' relaxations, the points of both curves, and the searches for lower electronic states (215 atoms): 368 s on one H100.", "HISS relaxation of the perfect supercell, and band edges in the primitive cell, in our DFT code (216 atoms): 24 s on one H100.", "r²SCAN in our DFT code: both charges' relaxations, the points of both curves, and the searches for lower electronic states (215 atoms): 2,885 s on 32 vCPUs (AMD EPYC 9755).", "r²SCAN relaxation of the perfect supercell, and band edges in the primitive cell, in our DFT code (216 atoms): 41 s on 32 vCPUs (AMD EPYC)."]}